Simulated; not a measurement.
{"material": "amorphous ZrO₂ on monolayer MoTe₂", "family": "amorphous insulators on monolayer channels", "design": {"channel": "MoTe2", "host": "Zr", "guest": "Zr", "share": 0.4, "nitrogen": 0}, "what": "one periodic stack of amorphous ZrO₂ and monolayer MoTe₂, with two interfaces", "formula": "Mo12Zr45H8O94Te24", "method": "A stack is periodic, with one perfect trigonal prismatic sheet of 12 formula units between the two faces of a film of the insulator. The film was melted and quenched alone by the learned potential PET-MAD, with every mass set to 25 u, and four hydrogens on each face, which extra anions balance (two H₂O in an oxide). Restraints kept it within 21 Å, the anions apart, and each hydrogen on an anion near its face. That potential, with D3's dispersion, laid the sheet on the film and set the stack's height. Then r²SCAN+rVV10 relaxed its atoms for up to about eight steps at Γ, and r²SCAN at one other k-point lined up the sheet and the film's middle by the potentials at their atoms. The insulator's edges are medians over 6 cells of the glass alone, which PET-MAD quenched and r²SCAN relaxed. They are from PBE0 with 1/ε∞ of exact exchange, in one snapshot of PET-MAD's zero-point and 300 K vibrations. The sheet is cut from the 2H crystal, as r²SCAN+rVV10 relaxes that. Its edges are the free sheet's in HSE06, each moved as spin–orbit coupling moves r²SCAN's. The code is our DFT code, but for the crystal, the spin–orbit shifts and the glass's ε∞, which are VASP's.", "check_against_measurements": {"summary": "This method failed its check, against 20 barriers for holes by photoemission on MoS₂ and WS₂ of one or more layers. A change of insulator was 1.31 eV off (root mean square), where 0.5 was allowed and predicting no change gives 1.28. The values were 1.0 eV off, and the worst, one each of TiO₂ and ZnO, 2.5 eV. Three changes of channel on silica were 0.95 eV off, against 0.57. Six conduction edges by internal photoemission were from 0.4 eV too low to 1.4 eV too high. These figures are from before hydrogen was tethered to the anions in the melt. The channel's gap, which the barrier for electrons subtracts, is unchecked, as are the density, the permittivity and the bonds.", "properties": {}}, "caveats": ["The barriers rest on the dipoles of the film's faces, which the potential and the assumed amount of hydrogen set, and the standard errors leave that out. The potential feels no long-range field, and nothing keeps a film unpolarised. So a stack's barriers are for the film's middle, between faces whose own can differ by 2 eV. An insulator that is grown on a sheet may meet it quite differently, and its screening of the sheet's gap isn't included.", "A stack has a gap if r²SCAN gives it over 0.3 eV at its one k-point. The others are averaged in, and the mean is unsound if they are the majority.", "By our own rule, a cell is partly crystallised if its cations' strongest Bragg peak is over half a perfect crystal's. Glassy ones have 0.15 to 0.4 of it, and some lie between.", "The hybrid's gaps of these glasses can miss those of real films by about 2 eV either way. Silica's is 9.9 eV against a measured 8.9 (Afanas'ev and Stesmans, 2000).", "The quick quench leaves defects in some films, such as molecules of water, or silicon with under four anions."], "this_stack": {"electron_barrier_ev": 1.441, "hole_barrier_ev": 2.634, "r2scan_gap_at_one_k_point_ev": 1.518}, "mean_of_all_stacks": {"electron_barrier_ev": 1.382, "hole_barrier_ev": 2.693, "percent_with_a_gap": 100.0}, "partly_crystallised": false, "strongest_bragg_peak_of_the_cations": 0.284, "closest_pair_across_without_hydrogen": {"atoms": "Te–O", "angstrom": 3.06}, "hydrogens_on_no_anion": 0, "oxygens_with_two_or_more_hydrogens": 0, "quench_ps": 13.8, "structure_from_learned_potential": {"lattice_angstrom": [[12.271, 0.0, 0.0], [-6.135, 10.627, 0.0], [0.0, 0.0, 25.975]], "sites_fractional": [["Mo", 0.1657, 0.651, 0.0675], ["Te", 0.8317, 0.3188, 0.9978], ["Te", 0.8297, 0.3152, 0.1357], ["Mo", 0.3292, 0.9841, 0.0659], ["Te", 0.999, 0.6536, 0.9998], ["Te", 0.9981, 0.6507, 0.1359], ["Mo", 0.1653, 0.1523, 0.0672], ["Te", 0.8323, 0.8179, 0.9991], ["Te", 0.8312, 0.819, 0.1376], ["Mo", 0.3321, 0.4849, 0.0671], ["Te", 0.9981, 0.1511, 0.998], ["Te", 0.9988, 0.1521, 0.1366], ["Mo", 0.4989, 0.8182, 0.0668], ["Te", 0.1649, 0.4849, 0.9982], ["Te", 0.1648, 0.4826, 0.1359], ["Mo", 0.4987, 0.3191, 0.0669], ["Te", 0.1622, 0.9841, 0.998], ["Te", 0.1668, 0.9879, 0.1369], ["Mo", 0.6656, 0.6517, 0.0679], ["Te", 0.3318, 0.3184, 0.9978], ["Te", 0.3324, 0.3186, 0.1365], ["Mo", 0.8322, 0.9852, 0.0676], ["Te", 0.4994, 0.6512, 0.9981], ["Te", 0.4981, 0.6518, 0.1364], ["Mo", 0.6642, 0.1508, 0.0663], ["Te", 0.3309, 0.8165, 0.9977], ["Te", 0.3335, 0.8207, 0.1351], ["Mo", 0.8304, 0.4839, 0.0677], ["Te", 0.4974, 0.1515, 0.9974], ["Te", 0.4961, 0.1494, 0.1342], ["Mo", 0.9987, 0.8203, 0.0687], ["Te", 0.6662, 0.486, 0.9982], ["Te", 0.6638, 0.4839, 0.137], ["Mo", 0.9979, 0.3176, 0.0669], ["Te", 0.6656, 0.9842, 0.9977], ["Te", 0.6647, 0.9851, 0.1361], ["Zr", 0.8413, 0.7853, 0.7419], ["O", 0.048, 0.5869, 0.6855], ["O", 0.6754, 0.7844, 0.4223], ["O", 0.2612, 0.3496, 0.3856], ["O", 0.5868, 0.8226, 0.6657], ["O", 0.7498, 0.8795, 0.5755], ["O", 0.8752, 0.651, 0.5111], ["O", 0.8849, 0.5662, 0.6072], ["O", 0.1807, 0.6421, 0.243], ["Zr", 0.9353, 0.3755, 0.4828], ["O", 0.0881, 0.1111, 0.5031], ["O", 0.9437, 0.2209, 0.3237], ["O", 0.1575, 0.4697, 0.7312], ["O", 0.679, 0.79, 0.7695], ["Zr", 0.6949, 0.3855, 0.4126], ["O", 0.1481, 0.6808, 0.8], ["O", 0.3693, 0.3381, 0.5614], ["Zr", 0.9467, 0.0559, 0.3315], ["O", 0.4011, 0.9467, 0.63], ["Zr", 0.0327, 0.6638, 0.3847], ["Zr", 0.1553, 0.0379, 0.5593], ["O", 0.3191, 0.5547, 0.3418], ["Zr", 0.0138, 0.4909, 0.6119], ["Zr", 0.9306, 0.3569, 0.3577], ["Zr", 0.301, 0.0201, 0.6925], ["O", 0.3403, 0.666, 0.4786], ["Zr", 0.4517, 0.2446, 0.6022], ["Zr", 0.9795, 0.3329, 0.7314], ["O", 0.046, 0.9452, 0.358], ["O", 0.709, 0.5642, 0.4016], ["O", 0.3985, 0.5679, 0.5628], ["O", 0.0727, 0.5488, 0.5198], ["Zr", 0.6121, 0.2126, 0.7285], ["O", 0.8784, 0.8899, 0.4896], ["O", 0.575, 0.6526, 0.3376], ["Zr", 0.7596, 0.4765, 0.5432], ["O", 0.9098, 0.7659, 0.4154], ["O", 0.1088, 0.926, 0.6887], ["O", 0.996, 0.0306, 0.5914], ["O", 0.4573, 0.3981, 0.2796], ["O", 0.9819, 0.9584, 0.7713], ["O", 0.8, 0.1126, 0.5779], ["O", 0.3158, 0.0978, 0.3149], ["O", 0.7178, 0.3711, 0.6853], ["O", 0.6228, 0.4916, 0.4961], ["Zr", 0.2671, 0.5254, 0.4195], ["O", 0.9861, 0.0886, 0.4084], ["O", 0.5381, 0.2981, 0.77], ["Zr", 0.574, 0.8262, 0.4807], ["Zr", 0.491, 0.9137, 0.6869], ["O", 0.8386, 0.4853, 0.2468], ["O", 0.7895, 0.8798, 0.3258], ["Zr", 0.771, 0.7013, 0.3443], ["O", 0.2296, 0.1334, 0.4262], ["Zr", 0.0711, 0.7549, 0.6576], ["O", 0.1691, 0.2599, 0.6553], ["Zr", 0.9659, 0.586, 0.8143], ["Zr", 0.1348, 0.2455, 0.4446], ["O", 0.6821, 0.023, 0.3617], ["Zr", 0.8852, 0.0492, 0.5287], ["Zr", 0.2113, 0.6514, 0.7357], ["O", 0.9225, 0.3284, 0.6574], ["O", 0.453, 0.0213, 0.7368], ["O", 0.2404, 0.8182, 0.6978], ["O", 0.4893, 0.8316, 0.4128], ["O", 0.4393, 0.586, 0.6552], ["Zr", 0.0139, 0.6545, 0.266], ["O", 0.7056, 0.5818, 0.2854], ["O", 0.0407, 0.5322, 0.3251], ["O", 0.523, 0.3487, 0.3663], ["O", 0.6661, 0.6124, 0.715], ["O", 0.8144, 0.2512, 0.4205], ["Zr", 0.7512, 0.2099, 0.6159], ["O", 0.2537, 0.4066, 0.4843], ["Zr", 0.0689, 0.7364, 0.5271], ["O", 0.4507, 0.5379, 0.4291], ["O", 0.1627, 0.7794, 0.3219], ["O", 0.8889, 0.7151, 0.6765], ["Zr", 0.6518, 0.0855, 0.4253], ["O", 0.5983, 0.6864, 0.5137], ["Zr", 0.7287, 0.5341, 0.6602], ["Zr", 0.4111, 0.3183, 0.732], ["O", 0.4663, 0.1928, 0.6765], ["O", 0.0572, 0.8215, 0.2407], ["O", 0.3555, 0.094, 0.5431], ["Zr", 0.3749, 0.1435, 0.3874], ["O", 0.2518, 0.1447, 0.734], ["Zr", 0.3189, 0.829, 0.4446], ["O", 0.9154, 0.5494, 0.8876], ["O", 0.754, 0.3642, 0.3418], ["O", 0.0043, 0.1865, 0.7378], ["O", 0.8636, 0.3687, 0.5634], ["Zr", 0.752, 0.6939, 0.466], ["O", 0.92, 0.6699, 0.3272], ["O", 0.4333, 0.3722, 0.6577], ["Zr", 0.5982, 0.832, 0.3523], ["O", 0.1205, 0.917, 0.5005], ["Zr", 0.0725, 0.0965, 0.699], ["O", 0.647, 0.0926, 0.6748], ["O", 0.5614, 0.1917, 0.4174], ["O", 0.2783, 0.8228, 0.5242], ["O", 0.1414, 0.6928, 0.5958], ["O", 0.3367, 0.9701, 0.4038], ["O", 0.9705, 0.2358, 0.4971], ["Zr", 0.2743, 0.686, 0.3161], ["Zr", 0.3062, 0.4132, 0.6216], ["O", 0.4061, 0.7398, 0.735], ["O", 0.8866, 0.9277, 0.6835], ["O", 0.5816, 0.173, 0.58], ["O", 0.2618, 0.0972, 0.6264], ["O", 0.754, 0.3668, 0.4848], ["O", 0.7655, 0.2099, 0.7633], ["O", 0.4509, 0.8062, 0.3066], ["O", 0.1187, 0.7497, 0.4498], ["Zr", 0.5732, 0.7254, 0.5997], ["Zr", 0.0326, 0.953, 0.4395], ["Zr", 0.2815, 0.6531, 0.5526], ["O", 0.0591, 0.0637, 0.275], ["Zr", 0.6463, 0.4042, 0.2907], ["O", 0.7234, 0.0028, 0.4783], ["Zr", 0.44, 0.4715, 0.3531], ["Zr", 0.4499, 0.4894, 0.5047], ["O", 0.2266, 0.67, 0.3936], ["O", 0.5898, 0.2679, 0.2382], ["O", 0.041, 0.8408, 0.5895], ["O", 0.8936, 0.6848, 0.784], ["O", 0.1845, 0.498, 0.6038], ["Zr", 0.8719, 0.8462, 0.6159], ["O", 0.9371, 0.4298, 0.7851], ["O", 0.5003, 0.9714, 0.4827], ["O", 0.7037, 0.6652, 0.6112], ["O", 0.4777, 0.809, 0.5602], ["Zr", 0.5123, 0.6459, 0.7252], ["O", 0.6268, 0.4144, 0.5975], ["Zr", 0.14, 0.9625, 0.2953], ["O", 0.4163, 0.4764, 0.7558], ["O", 0.9182, 0.4938, 0.4169], ["O", 0.0718, 0.3935, 0.4177], ["Zr", 0.4437, 0.9964, 0.554], ["H", 0.3926, 0.3117, 0.2737], ["H", 0.8417, 0.4183, 0.2285], ["H", 0.5237, 0.1844, 0.2468], ["H", 0.2311, 0.694, 0.2145], ["H", 0.7918, 0.2628, 0.7937], ["H", 0.0345, 0.9672, 0.8001], ["H", 0.9002, 0.4782, 0.9082], ["H", 0.6918, 0.8708, 0.7798]]}, "structure_after_r2scan": {"lattice_angstrom": [[12.271, 0.0, 0.0], [-6.135, 10.627, 0.0], [0.0, 0.0, 25.975]], "sites_fractional": [["Mo", 0.1823, 0.6375, 0.0692], ["Te", 0.8455, 0.3066, 0.9987], ["Te", 0.8437, 0.3034, 0.1375], ["Mo", 0.3412, 0.9688, 0.0665], ["Te", 0.014, 0.6412, 0.0022], ["Te", 0.0109, 0.6386, 0.1359], ["Mo", 0.1815, 0.1401, 0.0678], ["Te", 0.8466, 0.8061, 0.9989], ["Te", 0.8448, 0.8063, 0.1391], ["Mo", 0.3441, 0.4699, 0.0682], ["Te", 0.0118, 0.1391, 0.9997], ["Te", 0.0128, 0.1394, 0.1368], ["Mo", 0.5136, 0.8075, 0.068], ["Te", 0.1791, 0.4723, 0.9987], ["Te", 0.1793, 0.4693, 0.1383], ["Mo", 0.5117, 0.3071, 0.0676], ["Te", 0.1765, 0.9721, 0.998], ["Te", 0.1816, 0.976, 0.1378], ["Mo", 0.6816, 0.6396, 0.0683], ["Te", 0.3457, 0.3061, 0.998], ["Te", 0.3463, 0.3052, 0.138], ["Mo", 0.8436, 0.9702, 0.0684], ["Te", 0.513, 0.6387, 0.9997], ["Te", 0.5127, 0.6389, 0.137], ["Mo", 0.6799, 0.1373, 0.0675], ["Te", 0.3449, 0.8028, 0.9983], ["Te", 0.3481, 0.8083, 0.1367], ["Mo", 0.8411, 0.4693, 0.0687], ["Te", 0.5115, 0.1382, 0.9987], ["Te", 0.5092, 0.1354, 0.1346], ["Mo", 0.0126, 0.8108, 0.0695], ["Te", 0.679, 0.4729, 0.9983], ["Te", 0.6756, 0.4715, 0.1377], ["Mo", 0.0123, 0.3077, 0.0681], ["Te", 0.6795, 0.9714, 0.9982], ["Te", 0.6792, 0.9725, 0.138], ["Zr", 0.8365, 0.7905, 0.7417], ["O", 0.0441, 0.5912, 0.6856], ["O", 0.6749, 0.7911, 0.4222], ["O", 0.2594, 0.3553, 0.3848], ["O", 0.5836, 0.8248, 0.6653], ["O", 0.7465, 0.8826, 0.5755], ["O", 0.8736, 0.6553, 0.5109], ["O", 0.8826, 0.5697, 0.6075], ["O", 0.1766, 0.6416, 0.2433], ["Zr", 0.9349, 0.3811, 0.4827], ["O", 0.0855, 0.1149, 0.5025], ["O", 0.9388, 0.2216, 0.3249], ["O", 0.1523, 0.4739, 0.7316], ["O", 0.6723, 0.7908, 0.771], ["Zr", 0.6918, 0.3936, 0.4139], ["O", 0.1448, 0.685, 0.8006], ["O", 0.3685, 0.3396, 0.5606], ["Zr", 0.9473, 0.0589, 0.3304], ["O", 0.3996, 0.9505, 0.6301], ["Zr", 0.0286, 0.6672, 0.3835], ["Zr", 0.154, 0.0427, 0.5586], ["O", 0.3194, 0.5613, 0.3415], ["Zr", 0.0111, 0.4952, 0.6121], ["Zr", 0.926, 0.36, 0.3574], ["Zr", 0.2961, 0.0225, 0.6918], ["O", 0.3325, 0.6656, 0.4793], ["Zr", 0.4496, 0.2452, 0.6015], ["Zr", 0.9746, 0.3374, 0.7321], ["O", 0.0458, 0.9476, 0.3579], ["O", 0.7063, 0.5706, 0.4017], ["O", 0.3961, 0.5698, 0.562], ["O", 0.0679, 0.5544, 0.5195], ["Zr", 0.6063, 0.2162, 0.7293], ["O", 0.8767, 0.8928, 0.49], ["O", 0.5731, 0.6587, 0.3376], ["Zr", 0.7589, 0.4802, 0.5432], ["O", 0.9059, 0.7704, 0.415], ["O", 0.1035, 0.9301, 0.6865], ["O", 0.9942, 0.0331, 0.5914], ["O", 0.4525, 0.3991, 0.2804], ["O", 0.9793, 0.9636, 0.77], ["O", 0.8035, 0.1177, 0.5796], ["O", 0.3147, 0.0991, 0.3153], ["O", 0.7114, 0.3779, 0.6876], ["O", 0.6224, 0.4949, 0.4952], ["Zr", 0.2649, 0.5297, 0.4186], ["O", 0.9855, 0.0915, 0.408], ["O", 0.5276, 0.2962, 0.7706], ["Zr", 0.571, 0.8259, 0.477], ["Zr", 0.4905, 0.9186, 0.687], ["O", 0.8323, 0.4853, 0.2477], ["O", 0.7864, 0.8862, 0.3257], ["Zr", 0.7693, 0.7069, 0.3441], ["O", 0.2287, 0.1378, 0.4258], ["Zr", 0.0656, 0.7577, 0.6568], ["O", 0.168, 0.2636, 0.6543], ["Zr", 0.9617, 0.5923, 0.8148], ["Zr", 0.1337, 0.2499, 0.4437], ["O", 0.6662, 0.0232, 0.3654], ["Zr", 0.883, 0.0531, 0.5279], ["Zr", 0.2066, 0.6565, 0.7361], ["O", 0.9185, 0.3342, 0.6581], ["O", 0.4486, 0.024, 0.7364], ["O", 0.2342, 0.822, 0.6976], ["O", 0.4731, 0.8117, 0.4106], ["O", 0.4348, 0.5893, 0.6545], ["Zr", 0.0091, 0.6536, 0.2638], ["O", 0.6992, 0.5815, 0.2874], ["O", 0.0344, 0.5352, 0.3247], ["O", 0.5206, 0.3526, 0.3673], ["O", 0.6619, 0.6191, 0.7137], ["O", 0.8165, 0.2556, 0.4211], ["Zr", 0.75, 0.213, 0.6158], ["O", 0.253, 0.4089, 0.4837], ["Zr", 0.068, 0.7409, 0.5262], ["O", 0.4495, 0.5414, 0.4287], ["O", 0.161, 0.7833, 0.3214], ["O", 0.8838, 0.7189, 0.676], ["Zr", 0.652, 0.0957, 0.4283], ["O", 0.5951, 0.6899, 0.5131], ["Zr", 0.7231, 0.5378, 0.6599], ["Zr", 0.4051, 0.3203, 0.7311], ["O", 0.4633, 0.1953, 0.6761], ["O", 0.0549, 0.8216, 0.2403], ["O", 0.3538, 0.093, 0.5435], ["Zr", 0.3746, 0.1469, 0.3873], ["O", 0.2461, 0.1469, 0.7327], ["Zr", 0.3146, 0.8293, 0.4433], ["O", 0.9079, 0.5549, 0.8873], ["O", 0.7488, 0.3658, 0.3436], ["O", 0.9993, 0.1903, 0.7359], ["O", 0.8615, 0.3715, 0.5636], ["Zr", 0.7518, 0.6991, 0.4664], ["O", 0.9185, 0.6767, 0.3258], ["O", 0.4329, 0.3764, 0.6567], ["Zr", 0.5914, 0.8348, 0.3505], ["O", 0.1197, 0.9225, 0.5], ["Zr", 0.0669, 0.0993, 0.6974], ["O", 0.6447, 0.0976, 0.6751], ["O", 0.5597, 0.1992, 0.4203], ["O", 0.2746, 0.826, 0.5234], ["O", 0.1398, 0.6968, 0.5959], ["O", 0.3394, 0.9737, 0.4033], ["O", 0.9688, 0.2404, 0.497], ["Zr", 0.2718, 0.6906, 0.315], ["Zr", 0.3043, 0.4165, 0.6206], ["O", 0.4016, 0.7438, 0.7346], ["O", 0.8803, 0.9303, 0.6826], ["O", 0.5802, 0.1711, 0.579], ["O", 0.2607, 0.1019, 0.6258], ["O", 0.7526, 0.3697, 0.485], ["O", 0.761, 0.217, 0.7642], ["O", 0.448, 0.8103, 0.3036], ["O", 0.1158, 0.756, 0.4484], ["Zr", 0.5701, 0.729, 0.5988], ["Zr", 0.0318, 0.9573, 0.439], ["Zr", 0.2789, 0.657, 0.5531], ["O", 0.0587, 0.0636, 0.2748], ["Zr", 0.641, 0.4041, 0.2913], ["O", 0.721, 0.0057, 0.4795], ["Zr", 0.4379, 0.4768, 0.3524], ["Zr", 0.4477, 0.4916, 0.5041], ["O", 0.2188, 0.6698, 0.3926], ["O", 0.5849, 0.2684, 0.2391], ["O", 0.038, 0.8434, 0.5884], ["O", 0.8907, 0.6914, 0.783], ["O", 0.1813, 0.5012, 0.6031], ["Zr", 0.8687, 0.8493, 0.615], ["O", 0.9326, 0.4359, 0.7859], ["O", 0.4969, 0.9665, 0.4807], ["O", 0.6991, 0.6661, 0.6094], ["O", 0.4712, 0.8119, 0.5618], ["Zr", 0.5075, 0.6494, 0.7248], ["O", 0.6261, 0.4136, 0.5971], ["Zr", 0.1395, 0.9619, 0.2949], ["O", 0.4117, 0.4789, 0.7545], ["O", 0.9152, 0.4979, 0.4167], ["O", 0.0705, 0.3984, 0.4176], ["Zr", 0.4414, 0.994, 0.5537], ["H", 0.3871, 0.3146, 0.2718], ["H", 0.8314, 0.4196, 0.2267], ["H", 0.5155, 0.1847, 0.2451], ["H", 0.2264, 0.6864, 0.2133], ["H", 0.7897, 0.2754, 0.7931], ["H", 0.0317, 0.9747, 0.7993], ["H", 0.8874, 0.4811, 0.9072], ["H", 0.682, 0.8671, 0.7859]]}, "definitions": "The barrier for holes is the channel's valence edge less the insulator's, and that for electrons is the insulator's conduction edge less the channel's. By our own rule, the glass's valence edge passes over one filled level for every 20 anions, which in oxides usually puts it 0.2 to 0.7 eV under the highest, and with nitrogen can put it further. Its conduction edge passes over up to as many empty levels that are spread over fewer than ten atoms.", "run_times": ["r²SCAN and HSE06 on the channel in our DFT code, 2 runs (3 to 12 atoms): 17 to 235 s each on 16 vCPUs (AMD EPYC, Intel Xeon).", "melt, quench and vibrations of the glass with PET-MAD, 6 runs (99 atoms): 888 to 1,535 s each on 4 vCPUs (AMD EPYC, Intel Xeon).", "r²SCAN relaxation of the glass in our DFT code, 6 runs (99 atoms): 70 to 394 s each on 16 vCPUs (AMD EPYC, Intel Xeon).", "levels of the glass in our DFT code, once with HSE06 and twice with dielectric-dependent PBE0, 6 runs (99 atoms): 195 to 486 s each on 16 vCPUs (AMD EPYC, Intel Xeon).", "melt and quench of the film with PET-MAD, 16 runs (147 atoms): 2,416 to 3,222 s each on 4 vCPUs (AMD EPYC).", "relaxation of the sheet on the film with PET-MAD and D3, 16 runs (183 atoms): 358 to 767 s each on 4 vCPUs (AMD EPYC).", "r²SCAN+rVV10 relaxation of the stack in our DFT code, 16 runs (183 atoms): 97 to 179 s each on 16 vCPUs (AMD EPYC)."]}